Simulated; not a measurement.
{"formula": "C6H11BrO2", "space_group": "P2_1/c", "property": "refractive index and optical absorption", "method": {"name": "r²SCAN+rVV10 by independent particles, moved to HSE06's gap, without excitons, local fields, phonons or spin–orbit coupling", "program": "dft", "known_error": "In our tests on three crystals of molecules or rare-gas atoms the refractive index was 6 to 9% too high, partly because their relaxed cells are denser than the measured ones."}, "notes": ["Local fields, which are strong in a molecule or a molecular ion, would lower the index most along its bonds, and can halve the birefringence, though they hardly changed a carbonate's.", "The onsets rest on HSE06's gap, which is too narrow in such crystals, and leave out excitons, which lower a real edge and so take back much of that error, or reverse it. In our two tests, that gap lay 0.3 and 0.4 eV above the measured edge of absorption.", "Coordinates of k are in the reciprocal axes of the conventional cell.", "The remaining notes are on the crystal's structure and ground state.", "In a crystal of molecules, the gap in r²SCAN+rVV10 was typically 35 to 45% narrower than by G₀W₀ in our tests."], "caution": "Some of these results are doubtful; see the notes after them.", "values": {"refractive_index_at_long_wavelengths": 1.63, "electronic_permittivity": 2.67, "refractive_index_at_589_nm": 1.65, "refractive_index_at_589_nm_by_polarisation": {"at 8° from a": 1.57, "nearly perpendicular to the ab plane": 1.67, "along b": 1.71}, "birefringence_at_long_wavelengths": 0.125, "birefringence_at_589_nm": 0.133, "abbe_number": 53, "onset_of_direct_absorption_at_1_per_μm_eV": 6.57, "onset_above_band_gap_eV": 0.07, "onset_of_direct_absorption_at_10_per_μm_eV": 6.67, "direct_absorption_at_589_nm_per_μm": 0, "efficiency_of_an_ideal_solar_cell_0.5_μm_thick_by_direct_absorption_percent": 0.0}, "structure": {"cell": {"a": 10.207, "b": 5.185, "c": 14.928, "beta": 112.65}, "sites": [["C", "4e", 0.0913, 0.099, 0.1332], ["C", "4e", 0.1628, 0.177, 0.2377], ["C", "4e", 0.2153, 0.5516, 0.8059], ["C", "4e", 0.2641, 0.0203, 0.4127], ["C", "4e", 0.3155, 0.72, 0.9758], ["C", "4e", 0.3649, 0.6577, 0.0822], ["H", "4e", 0.0153, 0.2251, 0.0029], ["H", "4e", 0.0857, 0.2094, 0.7559], ["H", "4e", 0.131, 0.6958, 0.7884], ["H", "4e", 0.1766, 0.1103, 0.4264], ["H", "4e", 0.2488, 0.189, 0.7441], ["H", "4e", 0.2296, 0.6377, 0.4562], ["H", "4e", 0.3018, 0.6461, 0.7923], ["H", "4e", 0.2795, 0.5932, 0.1035], ["H", "4e", 0.3496, 0.1637, 0.4319], ["H", "4e", 0.4019, 0.6904, 0.4606], ["H", "4e", 0.452, 0.5202, 0.1067], ["O", "4e", 0.0587, 0.6258, 0.6081], ["O", "4e", 0.0638, 0.2082, 0.5713], ["Br", "4e", 0.4413, 0.5293, 0.6605]], "relaxed_in": "r²SCAN+rVV10", "starting_structure": "a measured one from the Crystallography Open Database"}, "ground_state": {"method": "r²SCAN+rVV10", "program": "dft", "energy_above_hull_meV_per_atom": 99, "magnetic_order": "none"}, "notes_on_the_results": {"notes": ["Every transition is moved up by 1.05 eV, which makes the least direct gap 6.54 eV, as in HSE06. The band gap in HSE06 is 6.49 eV, and without phonons nothing is absorbed between the two.", "The transition across r²SCAN+rVV10's least direct gap, at a point near k = (0.4, 0, −0.63), is weak: its Kane energy 2|p|²/m is 0.12 eV, as a mean over polarisations. That is summed over the 2 transitions within about 0.03 eV of the lowest. The first transition at that point whose mean Kane energy is 1 eV or more lies 1.60 eV higher.", "Some polarisation reaches 1 per μm at 6.55 eV, and at 6.64 eV all of them do, a spread of 0.09 eV. The first polarisation lies at 6° from a and the last at 5° from c, 77° apart.", "Up to 14 eV, the mean ε₂, smoothed by 0.1 eV, has peaks of 1.5 at 6.9 eV, 3.5 at 8.4 eV and 2.8 at 10.7 eV.", "Spin–orbit coupling, which is left out, narrows the band gap by 0.09 eV, and may move the onsets by as much.", "The remaining notes are on the crystal's structure and ground state.", "Its volume ends 7% smaller than in the measured structure from which it began. The calculation leaves out thermal and zero-point expansion."]}, "run_times": {"this_property": ["HSE06 single point with band energies (80 atoms, 8 k-points, bands at 8 k-points): 67 s on 32 vCPUs (AMD EPYC).", "r²SCAN+rVV10 single point with independent-particle optics (80 atoms, 24 k-points, 12-point k-mesh for the optics, 291 bands, k·p interpolation between the k-points): 43 s on 16 vCPUs (AMD EPYC).", "r²SCAN+rVV10 single point with independent-particle optics (80 atoms, 24 k-points, 1 k-point for the optics, 126 empty bands): 33 s on 16 vCPUs (AMD EPYC).", "Together these used 56 vCPU-minutes."]}}